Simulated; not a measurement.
{"formula": "K2Ce2US6", "space_group": "C2/m", "property": "effective masses", "method": {"name": "r²SCAN+rVV10 without spin–orbit coupling or phonons, as the bare bands' conductivity masses, averaged over each edge's carriers at 300 K", "program": "The DFT code and BoltzTraP2 26.3.1"}, "notes": ["A carrier's mass is the harmonic mean over directions.", "The distance to the next band is the least at one k-point, among the states within 0.1 eV of the edge.", "The masses are averaged over magnetic domains.", "The moments are held in their order, which a real crystal may have lost at 300 K. Another order, even of nearly the same energy, can halve or double a heavy mass.", "Values are capped at 50 mₑ. A heavier mass is only rough, and the interpolation's noise can make it far too light.", "In reality an actinide's 5f bands are much changed by spin–orbit coupling and by correlation, which are left out, so the figures for any edge that is made of them are only a rough guide.", "The remaining notes are on the crystal's structure and ground state.", "r²SCAN leaves the 4f electron of trivalent Ce at the Fermi level, which can make an insulator a metal. A partly filled 4f shell has several states in r²SCAN, and a calculation can end in one that is up to 0.1 eV per atom above the lowest.", "A partly filled 5f shell has several states in r²SCAN, and a calculation can end in one that is up to 0.1 eV per atom above the lowest, with another gap and another ranking of the magnetic orders.", "The ground state's moments on uranium are the spins alone, without the orbital moments that spin–orbit coupling brings. The real moments on uranium, and their order, may be quite different, or they may vanish.", "r²SCAN puts the filled 5f levels of uranium too high and the empty ones too low, so the real gap may be much wider than r²SCAN's.", "r²SCAN+rVV10 can choose the wrong magnetic order, or give one to a crystal that really has none."], "caution": "Some of these results are doubtful; see the notes after them.", "structure": {"cell": {"a": 7.228, "b": 12.443, "c": 7.693, "beta": 108.39}, "sites": [["K", "4g", 0, 0.1699, 0], ["Ce", "4h", 0, 0.3342, 0.5], ["U", "2c", 0, 0, 0.5], ["S", "4i", 0.2472, 0, 0.2988], ["S", "8j", 0.2263, 0.1623, 0.7011]], "relaxed_in": "r²SCAN+rVV10", "starting_structure": "a calculated one from the Alexandria database"}, "values": {"electron_mass_mₑ": 42, "electron_masses_by_direction_mₑ": {"along b": 27, "at 7° from a": 33, "at 7° from the normal to the ab plane": "over 50"}, "electron_density_of_states_mass_mₑ": 14, "effective_density_of_conduction_states_at_300_K_per_cm3": 1.3e+21, "distance_to_the_next_conduction_band_of_its_spin_eV": 0.21, "hole_mass_mₑ": "over 50", "hole_masses_by_direction_mₑ": {"along b": "over 50", "at 3° from a": "over 50", "at 3° from the normal to the ab plane": "over 50"}, "hole_density_of_states_mass_mₑ": 24, "effective_density_of_valence_states_at_300_K_per_cm3": 3e+21, "distance_to_the_next_valence_band_of_its_spin_eV": 0.02}, "ground_state": {"method": "r²SCAN+rVV10", "program": "dft", "energy_above_hull_meV_per_atom": 49, "magnetic_order": "antiferromagnetic"}, "notes_on_the_results": {"notes": ["Electrons: 26.9 mₑ along b, 33.4 at 7° from a and 200 at 7° from the normal to the ab plane, with a harmonic mean of 41.5. Their density-of-states mass, with all bands and valleys, is 13.8 mₑ. At the edge's own wavevector, the next band of its spin lies 0.28 eV higher. Among the states within 0.1 eV of the edge, that vertical distance falls to about 0.21 eV.", "Holes: 420 mₑ along b, 730 at 3° from a and 7300 at 3° from the normal to the ab plane, with a harmonic mean of 780. Their density-of-states mass, with all bands and valleys, is 24.4 mₑ. At the edge's own wavevector, the next band of its spin lies 0.04 eV lower. Among the states within 0.1 eV of the edge, that vertical distance falls to about 0.02 eV.", "The gap of these bands, 0.29 eV, is well under HSE06's, 2.85, so their edges may be other states than the real ones, or have other shapes.", "The conduction band may be cerium's 4f, which r²SCAN misplaces.", "The magnetic cell is twice as large as the crystal's primitive cell. That folds the bands, so the next band can be the same one, brought from another wavevector.", "The remaining notes are on the crystal's structure and ground state.", "In its magnetic order, a distortion strains the crystal by up to 0.2%, which is averaged out in the structure that is given."], "on_the_method": {"known_error": "We have no test on magnets or on bands as narrow as its electrons' and holes', whose masses depend strongly on the functional, and whose real carriers often hop as small polarons."}}, "run_times": {"this_property": ["r²SCAN+rVV10 single point with band energies, 5 runs (22 atoms, 72 k-points, spin-polarised): from 48 s (bands at 1 k-point) to 5.6 min (bands at 320 k-points) on 16 vCPUs, summing to 14 min.", "BoltzTraP2, band interpolation and Boltzmann transport (22 atoms, 10 bands, 46 irreducible k-points): 4 s on 4 vCPUs (AMD EPYC).", "Together these used 3.8 vCPU-hours."]}}